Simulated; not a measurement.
{"material": "amorphous Dy₂Zn₂O₅ on GaN", "family": "amorphous insulators on GaN and silicon carbide", "design": {"channel": "GaN", "host": "Zn", "guest": "Dy", "share": 0.5, "nitrogen": 0}, "what": "one cell of amorphous Dy₂Zn₂O₅", "formula": "Dy26Zn26O65", "method": "Quenched from the melt with the learned potential PET-MAD, which also gave the vibrations, and relaxed with its cell in r²SCAN (our DFT code). The gap with vibrations is from one snapshot, so its difference from the gap at rest is noisy. A gap is at Γ. It passes over one filled level for every 20 anions, and up to as many empty ones that are spread over fewer than ten atoms. The optical permittivity is from r²SCAN in VASP.", "check_against_measurements": {"summary": "Barriers for holes were compared with 18 photoemission values from three groups, mostly of simple oxides on GaN. A change of insulator within one group's values was 0.63 eV off, against 1.03 eV for predicting no change, but among the metal oxides alone it was hardly better than predicting no change. Barriers for electrons failed the same check (1.6 eV off, no better than no change), and oxynitrides, the interface's own dipole and the other properties are unchecked.", "properties": {"barrier for holes": {"bar": "missed, with an error in a change of 0.63 eV, where 0.5 was allowed and predicting no change gives 1.03", "least_change_taken_as_resolved": "0.65 eV"}}, "failed": {"barrier for electrons": "an error in a change of 1.63 eV, against a bar of 0.50 and 1.60 for predicting no change"}}, "known_limit": "Against 12 measured cases on GaN and SiC, ten of this method's conduction edges were within about 0.8 eV, as often high as low. MgO's was about 3 eV too low, and that of an oxide of Al and Ti 1.5 eV too high. So a change in the barrier for electrons between insulators was no better than predicting none. Where our DFT code holds a lanthanide's 4f shell in the core, it uses pslibrary's PAW files with an added f projector. That projector was set by agreement with VASP, so a repeat in VASP isn't wholly independent.", "caveats": ["The learned potential treated Dy as Y. DFT has Dy with its 4f shell in the core, so the edges leave out any 4f levels.", "By our own rule, a cell is partly crystallised if its cations' strongest Bragg peak is over half a perfect crystal's. Glassy ones have 0.15 to 0.4 of it, and some lie between.", "The hybrid's gaps of these glasses can miss those of real films by about 2 eV either way. Silica's is 9.9 eV against a measured 8.9 (Afanas'ev and Stesmans, 2000), and MgO's barriers on GaN are 2.3 eV for holes and 0.1 for electrons, against a measured 1.2 and 2.8 (Supardan and colleagues, 2019)."], "quench_ps": 15.0, "partly_crystallised": false, "density_g_cm3": 7.328, "optical_permittivity_zz": 3.972, "gap_ev": {"r2scan": 2.649, "hse06": 3.745, "dielectric_dependent_pbe0": 4.49, "dielectric_dependent_pbe0_with_vibrations": 4.392}, "cations": {"Dy": {"anions_around": 6.423, "median_bond_angstrom": 2.293}, "Zn": {"anions_around": 3.923, "median_bond_angstrom": 1.972}}, "largest_force_left_ev_angstrom": 0.041, "structure_from_learned_potential": {"lattice_angstrom": [[11.688, 0.0, 0.0], [0.0, 11.688, 0.0], [0.0, 0.0, 11.688]], "sites_fractional": [["O", 0.954, 0.0446, 0.9263], ["Dy", 0.5442, 0.6775, 0.3253], ["O", 0.7105, 0.2248, 0.3449], ["O", 0.1431, 0.1478, 0.7208], ["Dy", 0.8856, 0.6384, 0.23], ["O", 0.3006, 0.0188, 0.5756], ["Dy", 0.8652, 0.3947, 0.0367], ["Zn", 0.3808, 0.3676, 0.9158], ["O", 0.5869, 0.0778, 0.1108], ["Dy", 0.022, 0.7964, 0.7177], ["Zn", 0.6071, 0.9905, 0.7561], ["O", 0.0341, 0.8022, 0.0292], ["O", 0.0939, 0.3734, 0.691], ["Zn", 0.5858, 0.5154, 0.0803], ["O", 0.167, 0.5611, 0.5314], ["O", 0.3428, 0.9782, 0.0752], ["O", 0.5734, 0.6114, 0.9471], ["O", 0.5159, 0.8291, 0.1113], ["Zn", 0.8924, 0.4448, 0.4235], ["Dy", 0.9962, 0.9621, 0.3401], ["O", 0.3346, 0.2885, 0.757], ["O", 0.1901, 0.2905, 0.4656], ["O", 0.266, 0.7269, 0.161], ["O", 0.3482, 0.5791, 0.6967], ["O", 0.9828, 0.2848, 0.9336], ["Dy", 0.1021, 0.3651, 0.3052], ["Zn", 0.2422, 0.5972, 0.8271], ["Zn", 0.7575, 0.7782, 0.7152], ["Dy", 0.6847, 0.493, 0.8331], ["Dy", 0.1492, 0.2876, 0.8506], ["O", 0.9472, 0.7819, 0.3416], ["Zn", 0.908, 0.8949, 0.9708], ["O", 0.2386, 0.4523, 0.9251], ["Dy", 0.4998, 0.9836, 0.9668], ["Zn", 0.085, 0.033, 0.8257], ["O", 0.6237, 0.9472, 0.3795], ["O", 0.1779, 0.8906, 0.8214], ["Dy", 0.0113, 0.6539, 0.4772], ["O", 0.7115, 0.7343, 0.2473], ["Zn", 0.8492, 0.0136, 0.6179], ["O", 0.6081, 0.4984, 0.3902], ["O", 0.8012, 0.1916, 0.0518], ["O", 0.7062, 0.9249, 0.6466], ["Zn", 0.3082, 0.1298, 0.7048], ["O", 0.6723, 0.3908, 0.1292], ["Zn", 0.8647, 0.2202, 0.2888], ["O", 0.9481, 0.2948, 0.4198], ["Dy", 0.0121, 0.1574, 0.0768], ["O", 0.4687, 0.5842, 0.1698], ["Dy", 0.9538, 0.6461, 0.9447], ["Dy", 0.2115, 0.8445, 0.0102], ["O", 0.4328, 0.339, 0.5492], ["O", 0.2428, 0.4479, 0.1984], ["O", 0.8416, 0.9978, 0.453], ["O", 0.9654, 0.3102, 0.1824], ["Zn", 0.634, 0.3614, 0.2909], ["Dy", 0.5042, 0.9712, 0.2399], ["O", 0.3749, 0.5886, 0.401], ["O", 0.7706, 0.9109, 0.0539], ["O", 0.1761, 0.9625, 0.2844], ["O", 0.0085, 0.5309, 0.0817], ["O", 0.4224, 0.0746, 0.3735], ["Dy", 0.489, 0.702, 0.7897], ["Zn", 0.3535, 0.3209, 0.1926], ["O", 0.4665, 0.3188, 0.3098], ["O", 0.6328, 0.1214, 0.8564], ["O", 0.9116, 0.0682, 0.2182], ["Zn", 0.2754, 0.8408, 0.2781], ["Zn", 0.2882, 0.1338, 0.0781], ["O", 0.4241, 0.0317, 0.7895], ["Dy", 0.6994, 0.5641, 0.5465], ["Dy", 0.3006, 0.691, 0.5439], ["Dy", 0.4839, 0.9442, 0.5175], ["O", 0.5725, 0.1266, 0.5633], ["O", 0.8745, 0.5073, 0.8502], ["O", 0.1683, 0.1376, 0.9675], ["Zn", 0.6987, 0.0895, 0.4385], ["O", 0.5339, 0.3712, 0.8712], ["O", 0.8809, 0.7417, 0.5915], ["Dy", 0.0363, 0.2219, 0.5744], ["Zn", 0.9859, 0.4934, 0.7283], ["Dy", 0.6109, 0.2484, 0.0121], ["Zn", 0.8011, 0.3322, 0.636], ["O", 0.8714, 0.7867, 0.84], ["O", 0.0793, 0.0739, 0.4669], ["O", 0.1359, 0.7961, 0.5531], ["Zn", 0.4534, 0.4454, 0.4235], ["O", 0.2092, 0.2095, 0.2162], ["O", 0.8616, 0.1878, 0.6664], ["O", 0.8801, 0.4726, 0.5944], ["O", 0.7469, 0.3312, 0.8981], ["O", 0.6568, 0.4008, 0.6591], ["O", 0.0187, 0.5305, 0.3307], ["O", 0.7979, 0.6073, 0.0586], ["Dy", 0.5271, 0.2699, 0.7031], ["Dy", 0.8287, 0.1707, 0.8603], ["Dy", 0.2423, 0.1167, 0.3807], ["Zn", 0.3094, 0.5882, 0.2475], ["O", 0.4054, 0.258, 0.0457], ["O", 0.6179, 0.7247, 0.4892], ["O", 0.8232, 0.5928, 0.4048], ["O", 0.4089, 0.8282, 0.3714], ["O", 0.9971, 0.975, 0.6782], ["O", 0.5806, 0.8509, 0.8669], ["O", 0.3323, 0.7198, 0.9179], ["Dy", 0.2596, 0.413, 0.6027], ["Dy", 0.7659, 0.8188, 0.4282], ["O", 0.6566, 0.6439, 0.7181], ["Zn", 0.7608, 0.0526, 0.1296], ["Dy", 0.6778, 0.7578, 0.0474], ["Zn", 0.318, 0.9101, 0.7383], ["Zn", 0.4162, 0.701, 0.0619], ["Zn", 0.1395, 0.9646, 0.5762], ["Zn", 0.1584, 0.4864, 0.0635], ["Zn", 0.4908, 0.2133, 0.4406], ["O", 0.0818, 0.6292, 0.7965], ["O", 0.4146, 0.8125, 0.6483]]}, "structure_after_r2scan": {"lattice_angstrom": [[11.637, 0.131, -0.092], [0.131, 11.854, -0.282], [-0.092, -0.282, 11.45]], "sites_fractional": [["O", 0.9549, 0.042, 0.9274], ["Dy", 0.5356, 0.6808, 0.323], ["O", 0.7118, 0.2151, 0.3347], ["O", 0.148, 0.147, 0.7169], ["Dy", 0.8795, 0.6295, 0.2296], ["O", 0.296, 0.0082, 0.5679], ["Dy", 0.8729, 0.3963, 0.0343], ["Zn", 0.3817, 0.3737, 0.9241], ["O", 0.5954, 0.0751, 0.0984], ["Dy", 0.0087, 0.8029, 0.7217], ["Zn", 0.6042, 0.0502, 0.7048], ["O", 0.0439, 0.8046, 0.019], ["O", 0.0945, 0.3678, 0.689], ["Zn", 0.5849, 0.51, 0.0825], ["O", 0.1668, 0.5509, 0.5235], ["O", 0.3673, 0.9812, 0.0607], ["O", 0.5629, 0.6174, 0.9612], ["O", 0.5084, 0.8012, 0.1581], ["Zn", 0.8895, 0.4478, 0.4233], ["Dy", 0.991, 0.9514, 0.3227], ["O", 0.3395, 0.2912, 0.7575], ["O", 0.1912, 0.2757, 0.4658], ["O", 0.2597, 0.713, 0.1621], ["O", 0.3461, 0.5751, 0.7001], ["O", 0.9859, 0.2783, 0.931], ["Dy", 0.1043, 0.3628, 0.3118], ["Zn", 0.2365, 0.5986, 0.8301], ["Zn", 0.7201, 0.8054, 0.7577], ["Dy", 0.6926, 0.5074, 0.8487], ["Dy", 0.1536, 0.2885, 0.85], ["O", 0.9483, 0.7734, 0.3345], ["Zn", 0.9105, 0.8991, 0.9807], ["O", 0.2354, 0.456, 0.9271], ["Dy", 0.5111, 0.0036, 0.9342], ["Zn", 0.0929, 0.0367, 0.8275], ["O", 0.6152, 0.9409, 0.377], ["O", 0.185, 0.8941, 0.8239], ["Dy", 0.0106, 0.6546, 0.4759], ["O", 0.7094, 0.7211, 0.253], ["Zn", 0.8495, 0.0107, 0.611], ["O", 0.6141, 0.4978, 0.3979], ["O", 0.8026, 0.1922, 0.0491], ["O", 0.7077, 0.9336, 0.6552], ["Zn", 0.3126, 0.1354, 0.6893], ["O", 0.686, 0.3974, 0.1362], ["Zn", 0.8689, 0.2229, 0.2868], ["O", 0.9488, 0.298, 0.4215], ["Dy", 0.0223, 0.1588, 0.077], ["O", 0.4608, 0.5634, 0.1743], ["Dy", 0.9529, 0.6499, 0.9438], ["Dy", 0.2191, 0.8482, 0.0157], ["O", 0.4331, 0.3426, 0.5491], ["O", 0.2384, 0.4396, 0.2023], ["O", 0.8383, 0.9909, 0.4431], ["O", 0.9696, 0.3129, 0.1814], ["Zn", 0.6403, 0.359, 0.2974], ["Dy", 0.5037, 0.9783, 0.2227], ["O", 0.378, 0.5823, 0.4049], ["O", 0.787, 0.8982, 0.0881], ["O", 0.1734, 0.9536, 0.2536], ["O", 0.005, 0.5382, 0.0831], ["O", 0.4183, 0.0685, 0.3715], ["Dy", 0.4795, 0.6997, 0.7985], ["Zn", 0.3549, 0.318, 0.193], ["O", 0.473, 0.3124, 0.3094], ["O", 0.6312, 0.1374, 0.8495], ["O", 0.9221, 0.0755, 0.2135], ["Zn", 0.2675, 0.829, 0.2844], ["Zn", 0.2979, 0.1315, 0.07], ["O", 0.4345, 0.0357, 0.7607], ["Dy", 0.7021, 0.5775, 0.5555], ["Dy", 0.298, 0.6849, 0.5468], ["Dy", 0.477, 0.9235, 0.5129], ["O", 0.5799, 0.1407, 0.5668], ["O", 0.8837, 0.5008, 0.8506], ["O", 0.1746, 0.1361, 0.9599], ["Zn", 0.6948, 0.0843, 0.4256], ["O", 0.5372, 0.3878, 0.8882], ["O", 0.8813, 0.7481, 0.5884], ["Dy", 0.0351, 0.2139, 0.5716], ["Zn", 0.991, 0.4953, 0.7227], ["Dy", 0.6195, 0.2555, 0.016], ["Zn", 0.8012, 0.3409, 0.6409], ["O", 0.8628, 0.7907, 0.8472], ["O", 0.0758, 0.0611, 0.456], ["O", 0.1332, 0.7902, 0.5555], ["Zn", 0.462, 0.4449, 0.427], ["O", 0.2079, 0.2039, 0.2101], ["O", 0.8603, 0.1938, 0.6603], ["O", 0.8764, 0.4765, 0.5948], ["O", 0.7494, 0.3342, 0.8953], ["O", 0.6577, 0.4189, 0.6673], ["O", 0.0108, 0.5229, 0.3292], ["O", 0.7902, 0.608, 0.0429], ["Dy", 0.5308, 0.2944, 0.7073], ["Dy", 0.8344, 0.1719, 0.8557], ["Dy", 0.2355, 0.1053, 0.3696], ["Zn", 0.3069, 0.5794, 0.2516], ["O", 0.41, 0.2553, 0.0413], ["O", 0.6101, 0.7348, 0.4936], ["O", 0.8227, 0.5994, 0.4102], ["O", 0.3856, 0.8095, 0.3952], ["O", 0.9972, 0.9797, 0.6774], ["O", 0.5851, 0.8432, 0.8888], ["O", 0.3272, 0.7157, 0.9244], ["Dy", 0.2571, 0.4107, 0.6021], ["Dy", 0.7649, 0.8127, 0.4301], ["O", 0.6542, 0.6525, 0.7331], ["Zn", 0.7676, 0.0553, 0.1247], ["Dy", 0.6719, 0.76, 0.0615], ["Zn", 0.3137, 0.9167, 0.7286], ["Zn", 0.415, 0.6851, 0.0682], ["Zn", 0.1341, 0.9565, 0.57], ["Zn", 0.158, 0.4966, 0.0704], ["Zn", 0.4811, 0.2097, 0.4409], ["O", 0.0767, 0.6335, 0.7889], ["O", 0.4131, 0.805, 0.6552]]}, "run_times": ["r²SCAN and HSE06 on the channel's crystal in our DFT code (4 atoms): 11 s on 16 vCPUs (Intel Xeon).", "melt, quench and vibrations of the glass with PET-MAD, 6 runs (117 atoms): 1,708 to 1,811 s each on 4 vCPUs (AMD EPYC).", "r²SCAN relaxation of the glass in our DFT code, 6 runs (117 atoms): 115 to 1,409 s each on 16 vCPUs (AMD EPYC).", "levels of the glass in our DFT code, once with HSE06 and twice with dielectric-dependent PBE0, 6 runs (117 atoms): 348 to 911 s each on 16 vCPUs (AMD EPYC, Intel Xeon).", "melt and quench of the insulator on the channel with PET-MAD, 10 runs (294 atoms): 773 to 1,813 s each on 16 vCPUs (AMD EPYC, Intel Xeon).", "r²SCAN relaxation of the stack in our DFT code, 10 runs (384 atoms): 349 to 918 s each on 16 vCPUs (AMD EPYC)."]}